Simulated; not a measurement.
{"formula": "CsRb2Ca2Br7", "space_group": "I4/mmm", "property": "effective masses", "method": {"name": "r²SCAN+rVV10 without spin–orbit coupling or phonons, as the bare bands' conductivity masses, averaged over each edge's carriers at 300 K", "program": "The DFT code and BoltzTraP2 26.3.1", "known_error": "We have no test on bands as narrow as its holes', whose masses depend strongly on the functional, and whose real carriers often hop as small polarons, while in our tests the electrons' masses of 12 semiconductors were 8% off HSE06's."}, "notes": ["A carrier's mass is the harmonic mean over directions.", "The distance to the next band is the least at one k-point, among the states within 0.1 eV of the edge.", "Coordinates of k are in the reciprocal axes of the conventional cell.", "The remaining notes are on the crystal's structure and ground state.", "The gap of a halide in r²SCAN+rVV10 is typically 25 to 35% too narrow, by our tests."], "caution": "Some of these results are doubtful; see the notes after them.", "values": {"electron_mass_mₑ": 0.4, "electron_masses_by_direction_mₑ": {"in the ab plane": 0.39, "along c": 0.42}, "electron_density_of_states_mass_mₑ": 0.39, "effective_density_of_conduction_states_at_300_K_per_cm3": 6.1e+18, "conduction_bottom_at": "Γ", "distance_to_the_next_conduction_band_eV": 0.18, "hole_mass_mₑ": 3.4, "hole_masses_by_direction_mₑ": {"in the ab plane": 3.9, "along c": 2.6}, "hole_density_of_states_mass_mₑ": 4.3, "effective_density_of_valence_states_at_300_K_per_cm3": 2.2e+20, "valence_top_at": "zone-boundary point k = (0.5, 0.5, 0)", "distance_to_the_next_valence_band_eV": 0.0}, "structure": {"cell": {"a": 5.621, "c": 28.267}, "sites": [["Cs", "2a", 0, 0, 0], ["Rb", "4e", 0, 0, 0.1808], ["Ca", "4e", 0, 0, 0.3983], ["Br", "2b", 0, 0, 0.5], ["Br", "4e", 0, 0, 0.2989], ["Br", "8g", 0, 0.5, 0.0979]], "relaxed_in": "r²SCAN+rVV10", "starting_structure": "a calculated one, made by putting other elements into a structure from the Materials Project or the Crystallography Open Database and relaxing it with the learned potential PET-OMat"}, "ground_state": {"method": "r²SCAN+rVV10", "program": "dft", "energy_above_hull_meV_per_atom": 19, "magnetic_order": "none"}, "notes_on_the_results": {"notes": ["A check of the slopes at some points suggests that the interpolation makes the holes about 8% too heavy."]}, "run_times": {"this_property": ["r²SCAN+rVV10 single point with band energies (12 atoms, 25 k-points, bands at 21 k-points): 17 s on 4 vCPUs (Intel Xeon).", "r²SCAN+rVV10 single point with band energies, 5 runs (12 atoms, 25 k-points): from 10 s (bands at 113 k-points) to 31 s (bands at 320 k-points) on 16 vCPUs, summing to 1.8 min.", "BoltzTraP2, band interpolation and Boltzmann transport (12 atoms, 9 bands, 326 irreducible k-points): 9 s on 4 vCPUs (AMD EPYC).", "Together these used 30 vCPU-minutes."]}}